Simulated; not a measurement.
{"formula": "Y2MgSn2", "space_group": "Immm", "property": "Mössbauer parameters", "of": {"nucleus": "119Sn"}, "method": {"name": "r²SCAN", "program": "dft", "known_error": "In our tests its isomer shifts missed 27 measured ones by 0.12 mm/s on average, and its splittings were typically a quarter off, and too large for tin(II)."}, "notes": ["The parameters are for atoms at rest. Velocities are for the γ ray of 23.87 keV. The splitting has the sign of eQVzz, for the excited level's tabulated quadrupole moment Q of −132 mb (Stone, IAEA, INDC(NDS)-0833, 2021).", "The hyperfine field rests on the calculated magnetic order, leaves out its orbital and dipolar parts, and isn't given as a value. At Sb in Pd₂MnSb it was 15% too large (Phys. Rev. C 13, OSTI 7362589).", "The isomer shift is against CaSnO₃ or SnO₂, from the density at the nucleus by a straight line that is fitted to the measured shifts of 27 sites. How well it ranks similar crystals hasn't been tested.", "Spin–orbit coupling is left out, which can move the gradients at and beside Sn. In our tests it moved some heavy elements' by next to nothing, and Bi's in Bi₂Se₃ by over half.", "The gradients are those of the magnetic state, whose order, uneven filling of the orbitals or slight distortion can give a site a gradient or an asymmetry that the structure's symmetry forbids."], "caution": "The crystal's structure or ground state is in some doubt; see the notes after the results.", "values": {"sites": {"Sn": {"isomer_shift_mm_per_s": 1.84, "quadrupole_splitting_mm_per_s": -1.57, "Vzz_1e21_V_per_m2": 18.7, "asymmetry": 0.3, "Vzz_axis": "along b (towards a neighbouring Sn)", "contact_hyperfine_field_T": null}}}, "structure": {"cell": {"a": 4.542, "b": 6.47, "c": 9.041}, "sites": [["Y", "4i", 0, 0, 0.2992], ["Mg", "2b", 0, 0.5, 0.5], ["Sn", "4g", 0, 0.2723, 0]], "relaxed_in": "r²SCAN", "starting_structure": "a calculated one from the Alexandria database"}, "ground_state": {"method": "r²SCAN", "program": "dft", "energy_above_hull_meV_per_atom": 82, "magnetic_order": "ferromagnetic"}, "notes_on_the_results": {"notes": ["At Sn the calculation gives a contact hyperfine field of −1.2 T, counted as positive along the crystal's net spin moment.", "By Löwdin's projections, Sn's valence shell holds 1.43 s and 3.41 p electrons, of which the p orbital along the axis of Vzz holds 0.91 electrons, and the two across it 1.25 each on average. These counts move charge from anions to cations, so they compare only between sites with like neighbours, and to about 0.03 electron. In our tests such counts followed large changes of a gradient, but not always those of about 10%. In a few test crystals an s electron was worth about +3.6 mm/s of shift, and a p electron −0.4.", "The remaining notes are on the crystal's structure and ground state.", "Another structure of this formula, one built by analogy with a form of Y₂MgGe₂, in space group P4/mbm, lies 68 meV per atom below the crystal.", "DFT often gives a metal weak moments that the real one lacks, so this one's may not be real."]}, "run_times": {"this_property": ["r²SCAN single point with electric field gradients, 2 runs (5 atoms, spin-polarised): 48 s (1,536 k-points) and 1.8 min (3,200 k-points) on 16 vCPUs (Intel Xeon).", "r²SCAN single point (5 atoms, 768 k-points, spin-polarised): 2.1 min on 4 vCPUs (Intel Xeon).", "Together these used 50 vCPU-minutes."]}}